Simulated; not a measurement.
{"series": "α-In₂Se₃-type In₂S₃ (fourfold side up) on α-In₂Se₃-type In₂S₃ (fourfold side down), antiparallel", "what_changes": "the biaxial strain", "about": "These values are gathered from the members' own records, and the series may have further members that aren't given here. A pair of members is compared in the methods that have both. The methods disagree on it if two put it in opposite orders, each by more than any stated margin, and it's otherwise too close to tell if one is within that margin. Signs are counted likewise. A percentage is null where the mean size is within the margin. Agreement between methods doesn't show that they're right.", "quantities": [{"quantity": "the size of the change in the potential's step between the two hollow stackings, in mV", "methods_and_checks": ["Plane-wave PAW DFT in VASP, for free-standing layers with static nuclei, each in its method's own structure. Any values in HSE06 or the RPA are instead single points on the r²SCAN+rVV10 structures. Each layer's type of structure is assumed, and it may never have been made in that form. r²SCAN+rVV10's steps are 10% off measured ones in bilayers and 20% in thicker stacks, for BN and dichalcogenides. It puts MoS₂'s above those of WS₂, MoSe₂ and WSe₂, where the one study of all four puts it lowest. Barriers, binding energies and gaps weren't checked against measurements, and the one wall's width that was is 51% too large. "], "members": [{"member": "−4% strain", "note": "Its own record lists a doubt.", "r²SCAN+rVV10": 6.4, "LDA": 34.3, "HSE06-D3(BJ)": 0.9}, {"member": "−2% strain", "note": "Its own record lists a doubt.", "r²SCAN+rVV10": 1.6, "LDA": 38.0, "HSE06-D3(BJ)": 6.7}, {"member": "0% strain", "note": "Its own record lists a doubt.", "r²SCAN+rVV10": 7.3, "LDA": 35.2, "HSE06-D3(BJ)": 19.5}, {"member": "+2% strain", "r²SCAN+rVV10": 24.6, "LDA": 20.4, "HSE06-D3(BJ)": 42.6}, {"member": "+4% strain", "r²SCAN+rVV10": 53.8, "LDA": 9.3, "HSE06-D3(BJ)": 78.6}], "agreement": {"margin": 1.0, "all methods": {"on_each_member's_sign": {"disagree": 0, "too_close_to_tell": 1}, "on_each_pair's_order": {"agree": 0, "disagree": 10}}, "LDA against r²SCAN+rVV10": {"on_each_member's_sign": {"agree": 5, "disagree": 0}, "on_each_pair's_order": {"agree": 0, "disagree": 9, "too_close_to_tell": 1}, "mean_difference": 8.7, "mean_absolute_difference_as_percent_of_the_mean_size": 150.4, "mean_absolute_difference_in_changes_between_members_as_percent_of_their_mean_size": 158.2}, "HSE06-D3(BJ) against r²SCAN+rVV10": {"on_each_member's_sign": {"disagree": 0, "too_close_to_tell": 1}, "on_each_pair's_order": {"agree": 8, "disagree": 1, "too_close_to_tell": 1}, "mean_difference": 10.9, "mean_absolute_difference_as_percent_of_the_mean_size": 70.0, "mean_absolute_difference_in_changes_between_members_as_percent_of_their_mean_size": 60.0}}}, {"quantity": "the barrier to sliding out of the lower hollow, in meV per cell"}, {"quantity": "the binding energy, in meV/Å²"}, {"quantity": "the spacing in the lower hollow, in Å", "methods_and_checks": ["Plane-wave PAW DFT in VASP, for free-standing layers with static nuclei, each in its method's own structure. Any values in HSE06 or the RPA are instead single points on the r²SCAN+rVV10 structures. Each layer's type of structure is assumed, and it may never have been made in that form. r²SCAN+rVV10's steps are 10% off measured ones in bilayers and 20% in thicker stacks, for BN and dichalcogenides. It puts MoS₂'s above those of WS₂, MoSe₂ and WSe₂, where the one study of all four puts it lowest. Barriers, binding energies and gaps weren't checked against measurements, and the one wall's width that was is 51% too large. "], "members": [{"member": "−4% strain", "note": "Its own record lists a doubt.", "r²SCAN+rVV10": 3.052, "LDA": 2.847}, {"member": "−2% strain", "note": "Its own record lists a doubt.", "r²SCAN+rVV10": 3.029, "LDA": 2.813}, {"member": "0% strain", "note": "Its own record lists a doubt.", "r²SCAN+rVV10": 2.986, "LDA": 2.765}, {"member": "+2% strain", "r²SCAN+rVV10": 2.936, "LDA": 2.708}, {"member": "+4% strain", "r²SCAN+rVV10": 2.886, "LDA": 2.646}], "agreement": {"margin": 0.005, "all methods": {"on_each_member's_sign": {"agree": 5, "disagree": 0}, "on_each_pair's_order": {"agree": 10, "disagree": 0}}, "LDA against r²SCAN+rVV10": {"on_each_member's_sign": {"agree": 5, "disagree": 0}, "on_each_pair's_order": {"agree": 10, "disagree": 0}, "mean_difference": -0.222, "mean_absolute_difference_as_percent_of_the_mean_size": 7.5, "mean_absolute_difference_in_changes_between_members_as_percent_of_their_mean_size": 19.3}}}, {"quantity": "the gap in the hollow that is lower in r²SCAN+rVV10, in eV", "methods_and_checks": ["Plane-wave PAW DFT in VASP, for free-standing layers with static nuclei, each in its method's own structure. Any values in HSE06 or the RPA are instead single points on the r²SCAN+rVV10 structures. Each layer's type of structure is assumed, and it may never have been made in that form. r²SCAN+rVV10's steps are 10% off measured ones in bilayers and 20% in thicker stacks, for BN and dichalcogenides. It puts MoS₂'s above those of WS₂, MoSe₂ and WSe₂, where the one study of all four puts it lowest. Barriers, binding energies and gaps weren't checked against measurements, and the one wall's width that was is 51% too large. "], "members": [{"member": "−4% strain", "note": "Its own record lists a doubt.", "r²SCAN+rVV10": 1.481, "LDA": 0.944, "HSE06": 1.948}, {"member": "−2% strain", "note": "Its own record lists a doubt.", "r²SCAN+rVV10": 1.537, "LDA": 0.998, "HSE06": 1.998}, {"member": "0% strain", "note": "Its own record lists a doubt.", "r²SCAN+rVV10": 1.441, "LDA": 0.866, "HSE06": 1.932}, {"member": "+2% strain", "r²SCAN+rVV10": 1.173, "LDA": 0.609, "HSE06": 1.662}, {"member": "+4% strain", "r²SCAN+rVV10": 0.895, "LDA": 0.344, "HSE06": 1.378}], "agreement": {"margin": 0.02, "all methods": {"on_each_member's_sign": {"agree": 5, "disagree": 0}, "on_each_pair's_order": {"agree": 9, "disagree": 0, "too_close_to_tell": 1}}, "LDA against r²SCAN+rVV10": {"on_each_member's_sign": {"agree": 5, "disagree": 0}, "on_each_pair's_order": {"agree": 10, "disagree": 0}, "mean_difference": -0.553, "mean_absolute_difference_as_percent_of_the_mean_size": 42.4, "mean_absolute_difference_in_changes_between_members_as_percent_of_their_mean_size": 6.3}, "HSE06 against r²SCAN+rVV10": {"on_each_member's_sign": {"agree": 5, "disagree": 0}, "on_each_pair's_order": {"agree": 9, "disagree": 0, "too_close_to_tell": 1}, "mean_difference": 0.478, "mean_absolute_difference_as_percent_of_the_mean_size": 36.6, "mean_absolute_difference_in_changes_between_members_as_percent_of_their_mean_size": 5.2}}}, {"quantity": "a lone shear wall's width in the continuum model, in nm", "methods_and_checks": ["Plane-wave PAW DFT in VASP, for free-standing layers with static nuclei, each in its method's own structure. Any values in HSE06 or the RPA are instead single points on the r²SCAN+rVV10 structures. Each layer's type of structure is assumed, and it may never have been made in that form. r²SCAN+rVV10's steps are 10% off measured ones in bilayers and 20% in thicker stacks, for BN and dichalcogenides. It puts MoS₂'s above those of WS₂, MoSe₂ and WSe₂, where the one study of all four puts it lowest. Barriers, binding energies and gaps weren't checked against measurements, and the one wall's width that was is 51% too large. "], "members": [{"member": "−4% strain", "note": "Its own record lists a doubt.", "r²SCAN+rVV10": 4.08, "LDA": 3.82}, {"member": "−2% strain", "note": "Its own record lists a doubt.", "r²SCAN+rVV10": 3.72, "LDA": 3.49}, {"member": "0% strain", "note": "Its own record lists a doubt.", "r²SCAN+rVV10": 3.57, "LDA": 3.24}, {"member": "+2% strain", "r²SCAN+rVV10": 3.16, "LDA": 2.99}, {"member": "+4% strain", "r²SCAN+rVV10": 2.84, "LDA": 2.65}], "agreement": {"margin": 0.05, "all methods": {"on_each_member's_sign": {"agree": 5, "disagree": 0}, "on_each_pair's_order": {"agree": 10, "disagree": 0}}, "LDA against r²SCAN+rVV10": {"on_each_member's_sign": {"agree": 5, "disagree": 0}, "on_each_pair's_order": {"agree": 10, "disagree": 0}, "mean_difference": -0.236, "mean_absolute_difference_as_percent_of_the_mean_size": 6.8, "mean_absolute_difference_in_changes_between_members_as_percent_of_their_mean_size": 12.8}}}]}